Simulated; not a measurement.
{"formula": "Ca3V2O8", "space_group": "C2/m", "property": "core-level binding energy in X-ray photoemission", "of": {"line": "O 1s"}, "method": {"name": "HSE06 without the valence electrons' spin–orbit coupling, with a core electron taken out of one atom in a supercell of 52 atoms, and the valence electrons relaxed (ΔSCF)", "program": "dft", "known_error": "In our tests without moments, this calculation in HSE06 missed 25 measured lines of B to Ti by 0.45 eV on average, mostly on the low side."}, "notes": ["The hole leaves the supercell charged. The DFT code adds 0.64 eV for its periodic images, with the electrons' permittivity of 3.6 to 3.8 that it gives in r²SCAN.", "Counted from the valence band's top, an energy tells as much of that top as of the atom's charge, and a spectrum that is counted from the Fermi level would lie higher.", "The sites of O are numbered as the structure lists them, and a value without a site is the mean over its atoms.", "The energies are the calculation's own, with no measured line to set their scale. In the supercell, the DFT code's search for a lower state of the electrons was off. Satellites, vibrations and surfaces are left out.", "The remaining notes are on the crystal's structure and ground state.", "In our tests on thirteen oxides of pentavalent V, the gap in r²SCAN was from 13% narrower than the measured one to 30% wider, and more often wider."], "structure": {"cell": {"a": 9.819, "b": 5.498, "c": 6.838, "beta": 114.37}, "sites": [["Ca", "2a", 0, 0, 0], ["Ca", "4i", 0.1763, 0, 0.5851], ["V", "4i", 0.3943, 0, 0.2079], ["O", "4i", 0.2577, 0, 0.3055], ["O", "4i", 0.3177, 0, 0.9387], ["O", "8j", -0.0013, 0.2407, 0.2947]], "relaxed_in": "r²SCAN", "starting_structure": "a calculated one from the Materials Project"}, "values": {"binding_energy_from_the_valence_band_top_eV": 526.37, "binding_energy_from_the_valence_band_top_by_site_eV": {"O1": 526.43, "O2": 526.31, "O3": 526.37}, "counted_from": "the valence band's top"}, "ground_state": {"method": "r²SCAN", "program": "dft", "energy_above_hull_meV_per_atom": 0, "magnetic_order": "none"}, "notes_on_the_results": {"notes": ["The same calculation in plain r²SCAN gives a mean of 527.78 eV. Part of that difference is the core's own, and alike in all of the element's crystals.", "The energies include +0.05 eV, by which a finer search of the k-points moves their zero in the ground state's own functional."]}, "run_times": {"this_property": ["HSE06 single point (13 atoms, 36 k-points): 66 s on 16 vCPUs (Intel Xeon).", "r²SCAN DFPT permittivity and Born charges with their ground state (13 atoms, 60 k-points): 1.7 min on 16 vCPUs (AMD EPYC).", "pydefect, image-charge correction: 2 s on 4 vCPUs (AMD EPYC).", "HSE06 ΔSCF core-level binding energy from a ground state and a spin-polarised core-hole run, 3 runs (52 atoms, 9 k-points): 8.7 to 15 min each on 16 vCPUs (AMD EPYC), summing to 32 min.", "r²SCAN single point (13 atoms, 36 k-points): 3 s on 4 vCPUs (AMD EPYC).", "r²SCAN ΔSCF core-level binding energy from a ground state and a spin-polarised core-hole run, 3 runs (52 atoms, 9 k-points): 34 to 38 s each on 16 vCPUs (AMD EPYC), summing to 1.8 min.", "Together these used 9.8 vCPU-hours."]}}